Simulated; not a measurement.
{"formula": "BaBAsO5", "space_group": "P3_121", "property": "elastic stiffness", "method": {"name": "r²SCAN, from the stresses under strains of about 1% with the atoms relaxed, at 0 K", "program": "dft", "known_error": "In our tests of r²SCAN on semiconductors and insulators without moments, the bulk modulus was typically 6% from the measured one (167 crystals), and the shear modulus 4%, mostly too high (57)."}, "notes": ["The constants are the independent ones, in Voigt's notation, with x along a and y in the plane of a and b.", "The first three moduli are a polycrystal's, as Hill's means of Reuss's and Voigt's bounds, and they give the sound speeds and the Debye temperature. The hydrostatic bulk modulus is a single crystal's, in the limit of zero pressure. The minimum conductivity is Cahill's estimate of what vibrations alone would carry in the same solid fully disordered, at high temperature, and isn't the crystal's.", "An elastically stable crystal can still have unstable vibrations.", "The remaining notes are on the crystal's structure and ground state.", "The gap in r²SCAN is typically 20 to 30% too narrow, by our tests."], "structure": {"cell": {"a": 7.32, "c": 7.122}, "sites": [["Ba", "3a", 0.3905, 0, "1/3"], ["B", "3a", 0.9037, 0, "1/3"], ["As", "3b", 0.3951, 0, "5/6"], ["O", "3b", 0.9715, 0, "5/6"], ["O", "6c", 0.1438, 0.3225, 0.023], ["O", "6c", 0.1508, 0.5845, 0.3151]], "relaxed_in": "r²SCAN", "starting_structure": "a measured one from the Crystallography Open Database"}, "values": {"bulk_modulus_GPa": 83.9, "shear_modulus_GPa": 44.3, "young_modulus_GPa": 113, "poisson_ratio": 0.28, "elastically_stable": true, "elastic_constants_GPa": {"C11": 135, "C12": 56.5, "C13": 38.6, "C33": 229, "C44": 35.8, "C14": -0.7}, "density_g_per_cm3": 4.57, "hydrostatic_bulk_modulus_GPa": 82.7, "bulk_modulus_bounds_GPa": [82.7, 85.2], "shear_modulus_bounds_GPa": [42.0, 46.6], "universal_anisotropy_index": 0.58, "bulk_over_shear_modulus": 1.9, "young_moduli_along_x_y_z_GPa": [109, 109, 213], "linear_compressibilities_along_x_y_z_per_TPa": [4.65, 4.65, 2.8], "longitudinal_sound_speed_km_per_s": 5.59, "transverse_sound_speed_km_per_s": 3.11, "mean_sound_speed_km_per_s": 3.47, "debye_temperature_K": 431, "minimum_lattice_thermal_conductivity_W_per_m_K": 1.1}, "ground_state": {"method": "r²SCAN", "program": "dft", "energy_above_hull_meV_per_atom": 0, "magnetic_order": "none"}, "notes_on_the_results": {"notes": ["The remaining notes are on the crystal's structure and ground state.", "The crystal's relaxation began in space group P3_1 with 24 atoms in the primitive cell, and ended within 0.03 Å of the higher symmetry of space group P3_121."]}, "run_times": {"this_property": ["r²SCAN relaxation in a fixed cell for the elastic constants, 5 runs (24 atoms, 4×4×4 k-mesh): from 14 s (1 step) to 3.8 min (9 steps) on 16 vCPUs (AMD EPYC), summing to 8.2 min."]}}